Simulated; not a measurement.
{"formula": "Co3(PO4)2", "space_group": "P2_1/c", "property": "infrared spectrum", "method": {"name": "r²SCAN+U (U = 2.3 eV on Co), from the harmonic vibrations at Γ and the Born charges, with those charges from Berry phases, and with the electronic permittivity in HSE06", "program": "dft", "known_error": "In our tests of r²SCAN on 200 measured infrared and Raman lines of 41 crystals, half of the frequencies were within 1.6% and nine in ten within 7%, soft ones worst, but no intensity was compared with a measurement; none of those tests was on a magnet."}, "notes": ["In our tests HSE06's electronic permittivity was 5% below the measured one in MnO, and 7 to 25% below PBEsol+U's in four oxides.", "By symmetry, the optical modes are 18Ag + 18Bg, seen in Raman spectra alone; and 20Au + 19Bu, seen in infrared spectra alone.", "Only a few kinds of bond are examined in naming a mode's motion, so it may also stretch others.", "The magnetic order has less symmetry than the atoms, and the modes are averaged over its domains, so any splitting that it causes is left out.", "The lines are at their harmonic, transverse frequencies. Stability away from Γ wasn't calculated. Intensities are areas, averaged over directions and for a mole of the formula as it's written. A relative one has the largest as 100, and is null where symmetry forbids the line. Brackets give the direction of the field that is absorbed. Only the main shares of the kinetic energy are given.", "The remaining notes are on the crystal's structure and ground state.", "In our tests on oxides, the gap in r²SCAN with a U missed measured ones by 0.5 eV on average, and was about as often too wide as too narrow.", "r²SCAN+U can choose the wrong magnetic order, or give one to a crystal that really has none."], "caution": "Some of these results are doubtful; see the notes after them.", "structure": {"cell": {"a": 5.942, "b": 4.758, "c": 10.297, "beta": 91.35}, "sites": [["Co", "2a", 0, 0, 0], ["Co", "4e", 0.2636, 0.0166, 0.7253], ["P", "4e", 0.2428, 0.5718, 0.9034], ["O", "4e", 0.0302, 0.7237, 0.8403], ["O", "4e", 0.2251, 0.2509, 0.8974], ["O", "4e", 0.25, 0.6854, 0.043], ["O", "4e", 0.4354, 0.6833, 0.8204]], "relaxed_in": "r²SCAN+U (U = 2.3 eV on Co)", "starting_structure": "a calculated one from the Materials Project"}, "values": {"infrared_active_lines": 39, "strongest_line_cm-1": 1045, "its_intensity_km_per_mol": 1724, "total_intensity_km_per_mol": 8158, "highest_polar_longitudinal_frequency_cm-1": 1151, "lines": [{"frequency_cm-1": 81, "symmetry": "Au (∥ b)", "relative_intensity": 0, "raman_active": false, "kinetic_energy": "Co 51%, O 32%, P 17%"}, {"frequency_cm-1": 108, "symmetry": "Ag", "relative_intensity": null, "raman_active": true, "kinetic_energy": "O 49%, Co 37%"}, {"frequency_cm-1": 109, "symmetry": "Bg", "relative_intensity": null, "raman_active": true, "kinetic_energy": "Co 54%, O 37%"}, {"frequency_cm-1": 119, "symmetry": "Ag", "relative_intensity": null, "raman_active": true, "kinetic_energy": "Co 50%, O 43%"}, {"frequency_cm-1": 123, "symmetry": "Bu (⊥ b)", "relative_intensity": 0, "raman_active": false, "kinetic_energy": "Co 43%, O 36%, P 22%", "motion": "shifts PO₄ groups"}, {"frequency_cm-1": 135, "symmetry": "Bg", "relative_intensity": null, "raman_active": true, "kinetic_energy": "Co 60%, O 32%"}, {"frequency_cm-1": 141, "symmetry": "Au (∥ b)", "relative_intensity": 0, "raman_active": false, "kinetic_energy": "Co 75%, O 19%"}, {"frequency_cm-1": 143, "symmetry": "Bu (⊥ b)", "relative_intensity": 0, "raman_active": false, "kinetic_energy": "Co 82%, O 15%"}, {"frequency_cm-1": 158, "symmetry": "Ag", "relative_intensity": null, "raman_active": true, "kinetic_energy": "Co 66%, O 23%"}, {"frequency_cm-1": 162, "symmetry": "Au (∥ b)", "relative_intensity": 1, "raman_active": false, "kinetic_energy": "Co 82%, O 17%"}, {"frequency_cm-1": 171, "symmetry": "Bg", "relative_intensity": null, "raman_active": true, "kinetic_energy": "O 41%, Co 40%, P 19%"}, {"frequency_cm-1": 175, "symmetry": "Bg", "relative_intensity": null, "raman_active": true, "kinetic_energy": "O 72%, Co 21%", "motion": "turns PO₄ groups"}, {"frequency_cm-1": 176, "symmetry": "Bu (⊥ b)", "relative_intensity": 0, "raman_active": false, "kinetic_energy": "Co 96%"}, {"frequency_cm-1": 181, "symmetry": "Au (∥ b)", "relative_intensity": 2, "raman_active": false, "kinetic_energy": "Co 67%, O 25%"}, {"frequency_cm-1": 197, "symmetry": "Ag", "relative_intensity": null, "raman_active": true, "kinetic_energy": "O 48%, Co 44%"}, {"frequency_cm-1": 197, "symmetry": "Au (∥ b)", "relative_intensity": 0, "raman_active": false, "kinetic_energy": "Co 74%, O 22%"}, {"frequency_cm-1": 201, "symmetry": "Bu (⊥ b)", "relative_intensity": 7, "raman_active": false, "kinetic_energy": "Co 61%, O 32%"}, {"frequency_cm-1": 205, "symmetry": "Au (∥ b)", "relative_intensity": 0, "raman_active": false, "kinetic_energy": "O 58%, Co 31%"}, {"frequency_cm-1": 224, "symmetry": "Ag", "relative_intensity": null, "raman_active": true, "kinetic_energy": "O 51%, Co 36%"}, {"frequency_cm-1": 235, "symmetry": "Bg", "relative_intensity": null, "raman_active": true, "kinetic_energy": "Co 44%, O 38%, P 18%"}, {"frequency_cm-1": 236, "symmetry": "Bu (⊥ b)", "relative_intensity": 4, "raman_active": false, "kinetic_energy": "O 64%, Co 31%"}, {"frequency_cm-1": 239, "symmetry": "Ag", "relative_intensity": null, "raman_active": true, "kinetic_energy": "O 61%, Co 23%, P 16%"}, {"frequency_cm-1": 241, "symmetry": "Bu (⊥ b)", "relative_intensity": 2, "raman_active": false, "kinetic_energy": "O 53%, Co 43%"}, {"frequency_cm-1": 243, "symmetry": "Au (∥ b)", "relative_intensity": 4, "raman_active": false, "kinetic_energy": "O 62%, Co 23%, P 15%"}, {"frequency_cm-1": 261, "symmetry": "Bg", "relative_intensity": null, "raman_active": true, "kinetic_energy": "O 71%, Co 16%"}, {"frequency_cm-1": 269, "symmetry": "Bu (⊥ b)", "relative_intensity": 23, "raman_active": false, "kinetic_energy": "Co 64%, O 30%", "motion": "stretches Co–O"}, {"frequency_cm-1": 270, "symmetry": "Au (∥ b)", "relative_intensity": 16, "raman_active": false, "kinetic_energy": "Co 51%, O 43%", "motion": "stretches Co–O"}, {"frequency_cm-1": 271, "symmetry": "Ag", "relative_intensity": null, "raman_active": true, "kinetic_energy": "O 81%", "motion": "stretches Co–O"}, {"frequency_cm-1": 295, "symmetry": "Bg", "relative_intensity": null, "raman_active": true, "kinetic_energy": "O 63%, Co 22%, P 15%", "motion": "stretches Co–O"}, {"frequency_cm-1": 296, "symmetry": "Ag", "relative_intensity": null, "raman_active": true, "kinetic_energy": "O 59%, P 24%, Co 16%", "motion": "shifts PO₄ groups"}, {"frequency_cm-1": 313, "symmetry": "Au (∥ b)", "relative_intensity": 5, "raman_active": false, "kinetic_energy": "O 83%, Co 15%", "motion": "turns PO₄ groups"}, {"frequency_cm-1": 317, "symmetry": "Bg", "relative_intensity": null, "raman_active": true, "kinetic_energy": "O 61%, Co 24%", "motion": "stretches Co–O"}, {"frequency_cm-1": 321, "symmetry": "Ag", "relative_intensity": null, "raman_active": true, "kinetic_energy": "O 81%", "motion": "turns PO₄ groups"}, {"frequency_cm-1": 325, "symmetry": "Bu (⊥ b)", "relative_intensity": 15, "raman_active": false, "kinetic_energy": "O 52%, Co 41%", "motion": "stretches Co–O"}, {"frequency_cm-1": 328, "symmetry": "Au (∥ b)", "relative_intensity": 6, "raman_active": false, "kinetic_energy": "O 74%, Co 20%", "motion": "turns PO₄ groups"}, {"frequency_cm-1": 335, "symmetry": "Bu (⊥ b)", "relative_intensity": 5, "raman_active": false, "kinetic_energy": "O 77%, Co 20%", "motion": "turns PO₄ groups"}, {"frequency_cm-1": 340, "symmetry": "Bg", "relative_intensity": null, "raman_active": true, "kinetic_energy": "O 79%", "motion": "turns PO₄ groups"}, {"frequency_cm-1": 345, "symmetry": "Au (∥ b)", "relative_intensity": 1, "raman_active": false, "kinetic_energy": "Co 51%, O 36%", "motion": "stretches Co–O"}, {"frequency_cm-1": 354, "symmetry": "Bu (⊥ b)", "relative_intensity": 4, "raman_active": false, "kinetic_energy": "O 82%", "motion": "turns PO₄ groups"}, {"frequency_cm-1": 384, "symmetry": "Ag", "relative_intensity": null, "raman_active": true, "kinetic_energy": "O 96%", "motion": "bends PO₄ groups"}, {"frequency_cm-1": 386, "symmetry": "Bg", "relative_intensity": null, "raman_active": true, "kinetic_energy": "O 98%", "motion": "bends PO₄ groups"}, {"frequency_cm-1": 427, "symmetry": "Au (∥ b)", "relative_intensity": 3, "raman_active": false, "kinetic_energy": "O 93%", "motion": "bends PO₄ groups"}, {"frequency_cm-1": 436, "symmetry": "Bu (⊥ b)", "relative_intensity": 0, "raman_active": false, "kinetic_energy": "O 94%", "motion": "bends PO₄ groups"}, {"frequency_cm-1": 476, "symmetry": "Ag", "relative_intensity": null, "raman_active": true, "kinetic_energy": "O 97%", "motion": "bends PO₄ groups"}, {"frequency_cm-1": 488, "symmetry": "Bg", "relative_intensity": null, "raman_active": true, "kinetic_energy": "O 96%", "motion": "bends PO₄ groups"}, {"frequency_cm-1": 497, "symmetry": "Au (∥ b)", "relative_intensity": 0, "raman_active": false, "kinetic_energy": "O 83%", "motion": "bends PO₄ groups"}, {"frequency_cm-1": 503, "symmetry": "Bu (⊥ b)", "relative_intensity": 10, "raman_active": false, "kinetic_energy": "O 80%, P 19%", "motion": "bends PO₄ groups"}, {"frequency_cm-1": 519, "symmetry": "Au (∥ b)", "relative_intensity": 0, "raman_active": false, "kinetic_energy": "O 89%", "motion": "bends PO₄ groups"}, {"frequency_cm-1": 530, "symmetry": "Bu (⊥ b)", "relative_intensity": 6, "raman_active": false, "kinetic_energy": "O 91%", "motion": "bends PO₄ groups"}, {"frequency_cm-1": 545, "symmetry": "Ag", "relative_intensity": null, "raman_active": true, "kinetic_energy": "O 80%, P 19%", "motion": "bends PO₄ groups"}, {"frequency_cm-1": 551, "symmetry": "Bg", "relative_intensity": null, "raman_active": true, "kinetic_energy": "O 80%, P 19%", "motion": "bends PO₄ groups"}, {"frequency_cm-1": 571, "symmetry": "Bu (⊥ b)", "relative_intensity": 21, "raman_active": false, "kinetic_energy": "O 73%, P 26%", "motion": "bends PO₄ groups"}, {"frequency_cm-1": 582, "symmetry": "Au (∥ b)", "relative_intensity": 3, "raman_active": false, "kinetic_energy": "O 81%, P 16%", "motion": "bends PO₄ groups"}, {"frequency_cm-1": 601, "symmetry": "Ag", "relative_intensity": null, "raman_active": true, "kinetic_energy": "O 82%, P 17%", "motion": "bends PO₄ groups"}, {"frequency_cm-1": 607, "symmetry": "Au (∥ b)", "relative_intensity": 24, "raman_active": false, "kinetic_energy": "O 74%, P 25%", "motion": "bends PO₄ groups"}, {"frequency_cm-1": 614, "symmetry": "Bg", "relative_intensity": null, "raman_active": true, "kinetic_energy": "O 83%, P 16%", "motion": "bends PO₄ groups"}, {"frequency_cm-1": 619, "symmetry": "Ag", "relative_intensity": null, "raman_active": true, "kinetic_energy": "O 76%, P 24%", "motion": "bends PO₄ groups"}, {"frequency_cm-1": 621, "symmetry": "Bu (⊥ b)", "relative_intensity": 6, "raman_active": false, "kinetic_energy": "O 73%, P 25%", "motion": "bends PO₄ groups"}, {"frequency_cm-1": 635, "symmetry": "Bg", "relative_intensity": null, "raman_active": true, "kinetic_energy": "O 78%, P 22%", "motion": "bends PO₄ groups"}, {"frequency_cm-1": 895, "symmetry": "Bu (⊥ b)", "relative_intensity": 57, "raman_active": false, "kinetic_energy": "O 74%, P 26%", "motion": "stretches P–O"}, {"frequency_cm-1": 896, "symmetry": "Bg", "relative_intensity": null, "raman_active": true, "kinetic_energy": "O 68%, P 32%", "motion": "stretches P–O antisymmetrically"}, {"frequency_cm-1": 907, "symmetry": "Ag", "relative_intensity": null, "raman_active": true, "kinetic_energy": "O 72%, P 27%", "motion": "stretches P–O"}, {"frequency_cm-1": 907, "symmetry": "Au (∥ b)", "relative_intensity": 2, "raman_active": false, "kinetic_energy": "O 80%, P 20%", "motion": "stretches P–O"}, {"frequency_cm-1": 954, "symmetry": "Bu (⊥ b)", "relative_intensity": 26, "raman_active": false, "kinetic_energy": "O 88%", "motion": "stretches P–O"}, {"frequency_cm-1": 954, "symmetry": "Bg", "relative_intensity": null, "raman_active": true, "kinetic_energy": "O 90%", "motion": "stretches P–O"}, {"frequency_cm-1": 959, "symmetry": "Ag", "relative_intensity": null, "raman_active": true, "kinetic_energy": "O 85%, P 15%", "motion": "stretches P–O"}, {"frequency_cm-1": 969, "symmetry": "Au (∥ b)", "relative_intensity": 15, "raman_active": false, "kinetic_energy": "O 80%, P 20%", "motion": "stretches P–O"}, {"frequency_cm-1": 1040, "symmetry": "Ag", "relative_intensity": null, "raman_active": true, "kinetic_energy": "O 58%, P 42%", "motion": "stretches P–O antisymmetrically"}, {"frequency_cm-1": 1044, "symmetry": "Au (∥ b)", "relative_intensity": 85, "raman_active": false, "kinetic_energy": "O 58%, P 42%", "motion": "stretches P–O antisymmetrically"}, {"frequency_cm-1": 1045, "symmetry": "Bu (⊥ b)", "relative_intensity": 100, "raman_active": false, "kinetic_energy": "O 59%, P 41%", "motion": "stretches P–O antisymmetrically"}, {"frequency_cm-1": 1047, "symmetry": "Bg", "relative_intensity": null, "raman_active": true, "kinetic_energy": "O 57%, P 43%", "motion": "stretches P–O antisymmetrically"}, {"frequency_cm-1": 1057, "symmetry": "Ag", "relative_intensity": null, "raman_active": true, "kinetic_energy": "O 58%, P 42%", "motion": "stretches P–O antisymmetrically"}, {"frequency_cm-1": 1057, "symmetry": "Bg", "relative_intensity": null, "raman_active": true, "kinetic_energy": "O 58%, P 42%", "motion": "stretches P–O antisymmetrically"}, {"frequency_cm-1": 1061, "symmetry": "Bu (⊥ b)", "relative_intensity": 14, "raman_active": false, "kinetic_energy": "O 57%, P 43%", "motion": "stretches P–O antisymmetrically"}, {"frequency_cm-1": 1138, "symmetry": "Au (∥ b)", "relative_intensity": 2, "raman_active": false, "kinetic_energy": "O 57%, P 43%", "motion": "stretches P–O antisymmetrically"}]}, "ground_state": {"method": "r²SCAN+U", "program": "dft", "energy_above_hull_meV_per_atom": 5, "magnetic_order": "ferrimagnetic", "kind_of_order_is_decided_in_this_method": false}, "notes_on_the_results": {"notes": ["The second strongest line, at 1044 cm⁻¹, is 85% as strong as the strongest, so a small error could make them change places.", "The Born charges, as means over directions and each element's atoms, are 2.30 for Co, 3.54 for P and −1.75 for O. A line's dipole needn't follow from the mean Born charges, since their principal values run from 1.37 to 2.78 for Co and from −2.66 to −0.93 for O.", "The remaining notes are on the crystal's structure and ground state.", "The crystal lies 5 meV per atom above another structure of this formula, a measured one (COD 1536087) in space group P2_1/c too but with its atoms arranged differently.", "The magnetic order is undecided, since the lowest states are too close to rank with confidence.", "The gap depends on the order: in r²SCAN+U and on the same k-points, another state, with opposed spins and no net moment, has a gap that is 0.09 eV wider."]}, "run_times": {"this_property": ["r²SCAN+U finite-difference Γ-point phonons with their ground state (26 atoms, 36 k-points, spin-polarised): 28 min on 16 vCPUs (AMD EPYC).", "r²SCAN+U single point with Berry-phase polarisation, 79 runs (26 atoms, 60 k-points, spin-polarised): 35 to 68 s each on 16 vCPUs (AMD EPYC), summing to 63 min.", "HSE06 single point (26 atoms, 8 k-points, spin-polarised): 6.0 min on 16 vCPUs (AMD EPYC).", "HSE06 DFPT permittivity and Born charges with their ground state (26 atoms, 8 k-points, further k-points of its own for the field's response, spin-polarised): 7.4 min on 16 vCPUs (AMD EPYC).", "Together these used 28 vCPU-hours."]}}